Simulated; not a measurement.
{"formula": "TbZn2", "space_group": "Imma", "property": "Bader charges", "method": {"name": "r²SCAN, with Bader's analysis of the density", "program": "our DFT code", "known_error": "In our tests on ten compounds of lanthanides with 4f in the core, our DFT code's charge on the lanthanide was 0.03 to 0.08 e higher than VASP's, and no other element's differed by more."}, "notes": ["A Bader charge is not an oxidation state: in a salt it's usually smaller, and in an alloy it also counts how the atoms share the space.", "Our own script averages the atoms' charges, and gives any maximum of the density on a bond between two like atoms of a non-metal or metalloid to those atoms.", "Electrons between the atoms, as in an electride, count as an atom's unless the density has a maximum there.", "The remaining notes are on the crystal's structure and ground state.", "Tb is calculated as trivalent, with its 4f electrons held in the core, so their moment and levels are left out. Its PAW file is pslibrary's, regenerated with an added f projector that was set by agreement with VASP."], "caution": "The crystal's structure or ground state is in some doubt; see the notes after the results.", "structure": {"cell": {"a": 4.442, "b": 7.115, "c": 7.497}, "sites": [["Tb", "4e", 0, 0.25, 0.0292], ["Zn", "8h", 0, 0.0446, 0.6659]], "relaxed_in": "r²SCAN", "starting_structure": "a measured one from the Crystallography Open Database"}, "values": {"mean_charges_e": {"Tb": 1.48, "Zn": -0.74}, "mean_basin_volumes_Å3": {"Tb": 18.4, "Zn": 20.4}}, "ground_state": {"method": "r²SCAN", "program": "our DFT code", "energy_above_hull_meV_per_atom": 0, "magnetic_order_without_4f_moments": "none"}, "notes_on_the_results": {"notes": ["The remaining notes are on the crystal's structure and ground state.", "Learned potentials relaxed some other structures of this formula and put them higher, and DFT didn't calculate them, so one may still be lower."]}, "run_times": {"this_property": ["Our DFT code, r²SCAN single point with Bader charges (6 atoms, 768 k-points): 23 s on 4 vCPUs (AMD EPYC)."]}}